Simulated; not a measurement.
{"formula": "InSb3", "space_group": "Cmcm", "property": "optical response and colour of a metal", "method": {"name": "r²SCAN+rVV10", "program": "dft", "known_error": "In our tests on 21 metals, its reflectance near 633 nm missed the measured one by 4 percentage points in the median, but by 19 to 28 in copper, TiN and AuAl₂, and in an earlier test by 38 in VN."}, "notes": ["The spectrum is that of independent particles, without local fields or spin–orbit coupling. The free electrons' damping isn't calculated, but taken as 0.1 eV. The transitions between bands are smeared by 0.1 eV, and their lifetimes, which would smooth peaks and dips, are left out.", "A reflectance is a flat surface's at normal incidence, and the colour is that of its mirror reflection in daylight. They and ε are means over polarisations. The film is free-standing and has that mean ε, and the sunlight is AM1.5G. The sphere is far smaller than the wavelength, and a value for a range is a mean over photon energy.", "The lowest plasmon is taken as the first energy at which ε₁ rises through zero with an ε₂ under 2, or under 5 if that zero is sharp. The strongest peak of energy loss can lie far higher. Over 8 eV ε₁ often grazes zero, so the plasmon can be many eV wide, and another zero could have counted. Its energy hasn't been tested against measurement."], "structure": {"cell": {"a": 8.662, "b": 8.976, "c": 6.017}, "sites": [["In", "4c", 0, 0.2319, 0.25], ["Sb", "4c", 0, 0.7292, 0.25], ["Sb", "8g", 0.2414, 0.5126, 0.25]], "relaxed_in": "r²SCAN+rVV10", "starting_structure": "a calculated one from the Alexandria database"}, "values": {"unscreened_plasma_energy_of_free_electrons_eV": 5.29, "least_unscreened_plasma_energy_over_polarisations_eV": 3.89, "polarisation_of_plasmon_and_onset": "along c", "lowest_plasmon_eV": 14.38, "interband_onset_eV": null, "reflectance_percent": {"450 nm": 74, "550 nm": 70, "633 nm": 73, "650 nm": 73}, "permittivity_at_633_nm": {"ε1": -17, "ε2": 35}, "interband_ε2": {"0.5 eV": 55, "0.75 eV": 36, "1 eV": 35, "1.25 eV": 38, "1.5 eV": 45, "2 eV": 33, "3 eV": 13, "5 eV": 4.5}, "plasmonic_quality_−ε1/ε2_at_633_nm": 0.49, "colour_CIELAB": {"L*": 88, "a*": 1, "b*": -2, "C*": 2}, "sunlight_absorbed_by_an_opaque_piece_percent": 29, "daylight_through_a_10_nm_film_percent": 12, "width_of_hyperbolic_range_eV": 0.27, "absorption_of_a_small_sphere_in_water_um2_per_um3": {"400 to 700 nm": 8.3, "700 to 1350 nm": 2.3}, "mean_interband_ε2_from_800_to_2500_nm": 39}, "ground_state": {"method": "r²SCAN+rVV10", "program": "dft", "energy_above_hull_meV_per_atom": 73, "magnetic_order": "none"}, "notes_on_the_results": {"notes": ["The free electrons' plasma energy is 5.29 eV (4.2 along a, 3.9 along b and 7.2 along c). The plasmon is given for light polarised along c, where the crystal conducts best. With the transitions between bands, the lowest plasmon lies at 14.38 eV, where that polarisation's ε₁ rises through zero and ε₂, with the free electrons' part, is 0.24.", "Up to 8 eV, the mean ε₂ of the transitions between bands has local peaks of 52 at 1.6 eV and 6.3 at 5.3 eV. For light polarised along c, the ε₂ of the transitions between bands is already over 1 at 0.3 eV, the lowest energy that is looked at, so no onset is given. A clear window, in which it stays under 1 just above the plasmon, is looked for only where the plasmon lies under 5 eV.", "At 633 nm, by axis, ε is −13 + 42i along a, −12 + 41i along b and −26 + 22i along c. Depending on the polarisation, it reflects 70% along a, 70% along b and 80% along c, a contrast of 10 points.", "Between 0.5 and 5 eV, a small sphere of it in water absorbs with its most prominent peak at 4.80 eV, where its cross-section for each volume is 137 μm² per μm³ and ε is −2.8 + 2.9i for the polarisation that absorbs most. The sphere's plasmon needs ε₁ near −3.5 and a small ε₂.", "From 0.92 eV to 1.19 eV the crystal is hyperbolic: ε₁ is negative for one polarisation and positive for another, and in both larger in size than ε₂. The loss matters least at 1.00 eV, where ε is 25 + 48i along a, 29 + 25i along b and −57 + 39i along c. Its lower end is set by the positive ε₁, and just beyond it ε is 23 + 24i along b. Its upper end is set by the positive ε₁, and just beyond it ε is 35 + 36i along b."]}, "run_times": {"this_property": ["r²SCAN+rVV10 single point with independent-particle optics (8 atoms, 250 k-points, 124 bands, k·p interpolation between the k-points): 3.3 min on 4 vCPUs (Intel Xeon)."]}}